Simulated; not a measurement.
{"formula": "Al2O3", "space_group": "C2/m", "property": "Seebeck coefficient against doping and temperature", "of": {"carriers": "holes"}, "method": {"name": "Boltzmann equation at a constant relaxation time, on r²SCAN's bands with spin–orbit coupling", "program": "The DFT code and BoltzTraP2 26.3.1"}, "notes": ["BoltzTraP2 interpolated the bands from 268 k-points that symmetry leaves distinct, and misses further points near the edges by about 1 meV.", "Each mass is that of one parabolic band with as many holes and the same conductivity or Seebeck coefficient.", "The values without an axis are for grains of all orientations side by side. In so low a symmetry the axes are the conductivity's principal ones, which are found anew at each doping and temperature.", "While one sign of carrier conducts, the coefficient depends on how the relaxation time changes with energy, and not on its length. The second set of values has scattering in proportion to the density of states, which in doped crystals missed measurements by more, nearly always falling short, and sometimes had the wrong sign.", "Doping only moves the Fermi level in the static crystal's bands, which is crude at 10²¹ per cm³. Phonon drag and polarons are left out, and whether the crystal can be so doped or so heated isn't calculated.", "The remaining notes are on the crystal's structure and ground state.", "A real form can lie above another if it is made at high pressure or temperature. DFT can also misrank two forms, as r²SCAN puts rutile above anatase, and hcp Co above bcc.", "The gap in r²SCAN is typically 20 to 30% too narrow, by our tests."], "caution": "Some of these results are doubtful; see the notes after them.", "values": {"net_doping_per_cm3": [1e+18, 1e+19, 1e+20, 1e+21], "seebeck_coefficient_microvolt_per_K": {"300 K": [667, 468, 272, 99], "600 K": [747, 549, 352, 163], "900 K": [792, 593, 395, 202]}, "seebeck_coefficient_with_scattering_by_density_of_states_microvolt_per_K": {"300 K": [633, 435, 240, 74], "600 K": [708, 509, 312, 124], "900 K": [747, 549, 351, 156]}, "seebeck_coefficient_by_axis_microvolt_per_K": {"best conducting": {"300 K": [653, 455, 262, 105], "600 K": [757, 558, 361, 171], "900 K": [799, 601, 403, 207]}, "second": {"300 K": [674, 475, 275, 86], "600 K": [727, 529, 331, 143], "900 K": [771, 573, 375, 183]}, "third": {"300 K": [686, 488, 290, 110], "600 K": [763, 565, 367, 175], "900 K": [808, 609, 411, 216]}}, "conductivity_over_relaxation_time_1e18_per_ohm_m_s": {"300 K": [0.0087, 0.087, 0.88, 9.1], "600 K": [0.0089, 0.089, 0.89, 8.9], "900 K": [0.0084, 0.084, 0.84, 8.1]}, "conductivity_over_relaxation_time_by_axis_1e18_per_ohm_m_s": {"best conducting": {"300 K": [0.011, 0.11, 1.1, 12], "600 K": [0.012, 0.12, 1.2, 12], "900 K": [0.011, 0.11, 1.1, 11]}, "second": {"300 K": [0.01, 0.1, 1.0, 9.7], "600 K": [0.0097, 0.097, 0.96, 8.8], "900 K": [0.0083, 0.083, 0.82, 7.6]}, "third": {"300 K": [0.0045, 0.046, 0.47, 5.6], "600 K": [0.0053, 0.053, 0.54, 5.7], "900 K": [0.0054, 0.054, 0.54, 5.5]}}, "fermi_level_below_the_valence_band_top_eV": {"300 K": [-0.14, -0.08, -0.01, 0.09], "600 K": [-0.33, -0.21, -0.08, 0.07], "900 K": [-0.54, -0.36, -0.18, 0.03]}, "conductivity_mass_in_electron_masses": {"300 K": [3.2, 3.2, 3.2, 3.1], "600 K": [3.2, 3.2, 3.2, 3.2], "900 K": [3.4, 3.4, 3.4, 3.5]}, "seebeck_mass_in_electron_masses": {"300 K": [3.8, 3.8, 3.8, 3.6], "600 K": [3.6, 3.6, 3.6, 3.4], "900 K": [3.4, 3.4, 3.3, 3.2]}, "highest_power_factor_over_relaxation_time_1e10_W_per_m_K2_s": {"300 K": 9.3, "600 K": 24, "900 K": 33}, "doping_at_that_power_factor_per_cm3": {"300 K": 6e+20, "600 K": 1e+21, "900 K": 1e+21}, "seebeck_coefficient_at_that_power_factor_microvolt_per_K": {"300 K": 136, "600 K": 163, "900 K": 202}, "gap_of_these_bands_eV": 5.55}, "structure": {"cell": {"a": 11.809, "b": 2.91, "c": 5.62, "beta": 104.05}, "sites": [["Al", "4i", 0.0904, 0, 0.2957], ["Al", "4i", 0.342, 0, 0.1828], ["O", "4i", 0.1606, 0, 0.6089], ["O", "4i", 0.1735, 0, 0.067], ["O", "4i", 0.4952, 0, 0.7573]], "relaxed_in": "r²SCAN", "starting_structure": "a measured one from the Crystallography Open Database"}, "ground_state": {"method": "r²SCAN", "program": "dft", "energy_above_hull_meV_per_atom": 21, "magnetic_order": "none"}, "notes_on_the_results": {"notes": ["The bands have a gap of 5.55 eV, against a gap of 5.55 eV without spin–orbit coupling.", "Within 0.3 eV of their top, the valence bands have maxima at the zone-boundary point k = (1, 0, −0.5) (one valley). Here k is in the reciprocal axes of the conventional cell. Valleys with a barrier of under 15 meV between them count as one.", "The highest power factor is sought among the dopings of 10¹⁷ to 10²¹ per cm³ that give the coefficient the carriers' own sign, and leave the Fermi level within 0.5 eV of the gap. At 600 and 900 K it is still rising at one of those limits.", "The remaining notes are on the crystal's structure and ground state.", "The crystal lies 21 meV per atom above another structure of this formula, a measured one (COD 2300448) in space group R-3c."], "on_the_method": {"known_error": "In our only tests with gaps over 1 eV in r²SCAN, on three oxides and TiCoSb, whose gaps reach 2.2 eV, it fell short of all 14 measured coefficients, typically by a third."}}, "run_times": {"this_property": ["r²SCAN+SOC single point with band energies, 3 runs (10 atoms, 96 k-points): from 6 s (bands at 128 k-points) to 8 s (bands at 138 k-points) on 16 vCPUs (AMD EPYC), summing to 20 s.", "BoltzTraP2, band interpolation and Boltzmann transport (10 atoms, 5 bands, 268 irreducible k-points): 8 s on 4 vCPUs (AMD EPYC).", "BoltzTraP2, band interpolation and search for valleys (10 atoms, 5 bands, 268 irreducible k-points): 5 s on 4 vCPUs (AMD EPYC).", "Together these used 6.2 vCPU-minutes."]}}